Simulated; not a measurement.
{"formula": "TaIrCuGa", "space_group": "F-43m", "property": "refractive index and optical absorption", "method": {"name": "r²SCAN by independent particles, moved to HSE06's gap, without excitons, local fields, phonons or spin–orbit coupling", "program": "dft", "known_error": "In our tests on 54 crystals with direct gaps over 1.2 eV, it missed the refractive index measured below the gap by 3% on average, while Abbe numbers were about a quarter too high, and absorption near the edge was often only half the measured."}, "notes": ["If p, d or f levels of Ir form a band edge, spin–orbit coupling mixes them, which can brighten a weak or forbidden transition, though not one that parity forbids.", "The onsets share the error of HSE06's gap. In our tests on nine compounds of Pd, Pt or Ir without moments, none an oxide, fluoride or chloride, HSE06 missed the measured gap by 0.3 eV on average, either way.", "Coordinates of k are in the reciprocal axes of the conventional cell.", "The remaining notes are on the crystal's structure and ground state.", "In an intermetallic compound, boride, carbide or silicide of a transition metal, the gap in r²SCAN can be too wide as well as too narrow."], "caution": "Some of these results are doubtful; see the notes after them.", "values": {"refractive_index_at_long_wavelengths": 4.6, "electronic_permittivity": 21.2, "refractive_index_at_589_nm": 5.34, "abbe_number": null, "onset_of_direct_absorption_at_1_per_μm_eV": 1.76, "onset_above_band_gap_eV": 0.8, "onset_of_direct_absorption_at_10_per_μm_eV": 1.78, "direct_absorption_at_589_nm_per_μm": 31, "efficiency_of_an_ideal_solar_cell_0.5_μm_thick_by_direct_absorption_percent": 12.5}, "structure": {"cell": {"a": 6.154}, "sites": [["Ta", "4a", 0, 0, 0], ["Ir", "4c", 0.25, 0.25, 0.25], ["Cu", "4d", 0.75, 0.75, 0.75], ["Ga", "4b", 0.5, 0.5, 0.5]], "relaxed_in": "r²SCAN", "starting_structure": "a calculated one from the Open Quantum Materials Database"}, "ground_state": {"method": "r²SCAN", "program": "dft", "energy_above_hull_meV_per_atom": 78, "magnetic_order": "none"}, "notes_on_the_results": {"notes": ["Every transition is moved up by 0.54 eV, which makes the least direct gap 1.76 eV, as in HSE06. The band gap in HSE06 is 0.96 eV, and without phonons nothing is absorbed between the two.", "The transition across r²SCAN's least direct gap, at a point near k = (0.67, 0.67, 0), is weak: its Kane energy 2|p|²/m is 0.61 eV, as a mean over polarisations. The first transition at that point whose mean Kane energy is 1 eV or more lies 0.94 eV higher. But absorption is strong just above that gap, so the transition across the least direct gap doesn't describe the edge.", "Up to 9 eV, the mean ε₂, smoothed by 0.1 eV, has 5 peaks, of which the lowest in energy and the most prominent are 18 at 2.0 eV, 46 at 2.8 eV, 24 at 4.8 eV and 15 at 5.9 eV.", "Light of 589 nm lies above the direct gap, so the index there is the real part of a complex one, which we haven't tested and which can change fast with the wavelength. The index doesn't rise from 656 nm to 486, where it is 6.41 and 6.32, so it has no Abbe number.", "Sunlight (AM1.5G) offers 50.4 mA/cm² above the band gap of 0.96 eV, of which a film 500 nm thick on a mirror, with no reflection at its front, absorbs 20.9 by direct transitions. With only the radiative loss of a perfect absorber with that gap, a film's efficiency would be 12.5%. With so indirect a gap a real film also absorbs with a phonon's help, as silicon does, and could be far more efficient.", "Spin–orbit coupling, which is left out, narrows the least direct gap by 0.21 eV, and may move the onsets by as much."]}, "run_times": {"this_property": ["HSE06 single point with band energies (4 atoms, 6×6×6 k-mesh, bands at 1 k-point): 10 s on 16 vCPUs (AMD EPYC).", "r²SCAN single point with independent-particle optics (4 atoms, 8×8×8 k-mesh, 55 bands, k·p interpolation between the k-points): 22 s on 4 vCPUs (AMD EPYC).", "r²SCAN single point with independent-particle optics (4 atoms, 8×8×8 k-mesh, 1 k-point for the optics, 17 empty bands): 9 s on 4 vCPUs (AMD EPYC).", "Together these used 4.7 vCPU-minutes."]}}